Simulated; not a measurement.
{"material": "Ta₃Sn on 3C-SiC(110)", "family": "contacts to silicon carbide", "design": {"semiconductor": "3C-SiC", "face": "(110)", "contact": "Ta3Sn"}, "name": "Ta₃Sn on 3C-SiC(110)", "semiconductor": "3C-SiC", "semiconductor_face": "(110)", "contact": "Ta3Sn", "contact_structure": "relaxed from COD 4123983", "contact_space_group": "Pm-3n", "spin": "none, so any magnetic order is left out", "terminating_element": null, "segregated_element": null, "method": "Periodic cells of alternating semiconductor and contact, each with two interfaces and its own orientation of the contact, which takes the strain. The learned potential PET-MAD chose each cell's endings and arrangement. Our DFT code then relaxed all but the semiconductor's middle in r²SCAN (PAW, 480 eV). A barrier joins r²SCAN's Fermi level to the bulk's HSE06 band edges through the electrostatic potential in that middle, with spin–orbit coupling in the valence edge. It and the interface energy are means of the cell's two interfaces. The interface energy is against the bulk semiconductor and the strained contact, whose strain energy is the learned potential's, at the chemical potentials given, and against the pure element for any added atoms. A relaxation has settled once its forces are under 0.12 eV/Å and the next step promises under 0.03 eV, or once they are under 0.35 eV/Å and two steps have gained under 0.03 eV.", "check_against_measurements": {"summary": "This method failed its comparison with measurements on such contacts. Against 8 published barriers of cleanly laid or reacted contacts on bare 6H-SiC, it was 0.39 eV off (root mean square), and 0.18 eV too high on average. Seven more, on oxygen-covered 3C-SiC, were 0.71 eV too low. Over all 15, the difference between two contacts was 0.51 eV off, which is worse than the 0.41 eV of predicting none, and had the right sign in only 12 of 23 pairs that differ by 0.2 eV or more. Most compounds, and interface energies, are unchecked. The calculated gaps are 0.11 to 0.14 eV under the measured ones in Hara's thesis (Kyoto University). So these values are this method's, and aren't known to be a real contact's.", "properties": {}}, "notes": ["with one cell, the barrier is that of the arrangement found, and another search could give a different one", "every interface is clean and at 0 K; the search lets the outer 3 to 4 Å of each crystal mix, which for a reactive metal can take up most or all of the contact, as that may be only 11 Å thick", "the search is short and can miss the lowest arrangement, and the barriers have no image lowering or band bending", "the k-mesh is shifted to leave out the zone's centre, so states at a band's very edge aren't sampled; a negative barrier means that the Fermi level lies in the band, and its size is rough", "VASP supplied the band edges' small steps from the k-mesh to the true extrema, and the spin–orbit shift"], "caution": "Some of these results are doubtful; see the notes after them.", "electron_barrier_eV": 0.1, "hole_barrier_eV": 2.12, "hse06_band_gap_eV": 2.22, "interface_energy_J_per_m2": 1.62, "values_are": "means over the cells", "cells_without_a_result": 0, "barrier_standard_error_eV": 0.27, "barrier_standard_error_is": "from the 0.27 eV by which such a contact's cells usually scatter", "chemical_potentials_against_the_elements_eV": {"Si": -0.36, "C": -0.36, "Ta": -0.08, "Sn": -0.23}, "cells": [{"contact_face": "(110)", "contact_strains_percent": [0.7, 0.7], "area_angstrom2": 40.2, "formula": "C41Si41Sn6Ta23", "electron_barrier_eV": 0.1, "hole_barrier_eV": 2.12, "interface_energy_J_per_m2": 1.62, "rough_electron_barriers_at_the_semiconductors_upper_and_lower_faces_from_the_field_in_its_middle_eV": [0.35, -0.14], "k_mesh": [6, 4, 1], "largest_force_eV_per_angstrom": 0.075, "relaxation_settled": true, "thickest_mixed_layer_angstrom": 0.0, "contact_atoms": 29, "contact_atoms_over_3.6_angstrom_from_the_semiconductors": 18, "structure_from_the_learned_potential": {"lattice_angstrom": [[3.079, 4.354, 0.0], [-6.157, 4.354, 0.0], [-0.081, -2.095, 34.448]], "species": ["Ta", "Ta", "Sn", "Sn", "Ta", "Ta", "Ta", "Ta", "Ta", "C", "Si", "Si", "Si", "C", "C", "C", "Si", "C", "Si", "Si", "C", "Si", "C", "Si", "C", "Si", "C", "Si", "C", "Si", "C", "Si", "C", "Si", "C", "Si", "C", "Si", "C", "Si", "C", "Si", "C", "Si", "C", "Si", "C", "Si", "C", "Si", "C", "Si", "C", "Si", "C", "Si", "C", "Si", "C", "Si", "C", "Si", "C", "Si", "C", "Si", "C", "Si", "C", "Si", "Si", "Si", "C", "C", "C", "Si", "C", "C", "C", "Si", "Si", "C", "Si", "Si", "Si", "C", "C", "Si", "C", "Si", "C", "Ta", "Ta", "Ta", "Ta", "Ta", "Ta", "Sn", "Sn", "Ta", "Ta", "Ta", "Ta", "Ta", "Ta", "Sn", "Sn", "Ta", "Ta", "Ta", "Ta"], "cartesian_positions_angstrom": [[-1.566, 6.032, -12.869], [-1.469, 2.827, -12.866], [-3.936, 4.473, -12.099], [0.935, 4.411, -11.947], [0.001, 1.868, -10.756], [-3.094, 7.017, -10.725], [-3.122, 2.258, -10.481], [-1.522, 4.394, -10.231], [-4.518, 4.51, -9.344], [-0.127, 3.363, -8.553], [1.496, 2.486, -8.504], [-1.489, 2.11, -8.455], [-1.631, 6.35, -8.441], [-3.044, 3.229, -8.426], [-3.01, 7.668, -8.43], [-4.609, 5.461, -7.018], [-0.021, 4.346, -6.963], [1.527, 5.409, -6.909], [-3.054, 4.334, -6.901], [-0.009, 0.028, -6.908], [-1.543, 5.41, -6.847], [-1.542, 6.533, -5.356], [-3.09, 3.257, -5.38], [-4.613, 6.535, -5.41], [-3.07, 7.623, -5.396], [-1.543, 2.169, -5.38], [-0.001, 3.254, -5.416], [-3.079, 4.354, -3.848], [-1.539, 5.442, -3.848], [-6.157, 4.354, -3.848], [-4.618, 5.442, -3.848], [0.0, 4.354, -3.848], [-1.539, 1.088, -3.848], [-1.539, 6.531, -2.309], [-3.079, 3.265, -2.309], [-4.618, 6.531, -2.309], [-3.079, 7.619, -2.309], [-1.539, 2.177, -2.309], [0.0, 3.265, -2.309], [-3.079, 4.354, -0.77], [-1.539, 5.442, -0.77], [-6.157, 4.354, -0.77], [-4.618, 5.442, -0.77], [0.0, 4.354, -0.77], [-1.539, 1.088, -0.77], [-1.539, 6.531, 0.77], [-3.079, 3.265, 0.77], [-4.618, 6.531, 0.77], [-3.079, 7.619, 0.77], [-1.539, 2.177, 0.77], [0.0, 3.265, 0.77], [-3.079, 4.354, 2.309], [-1.539, 5.442, 2.309], [-6.157, 4.354, 2.309], [-4.618, 5.442, 2.309], [0.0, 4.354, 2.309], [-1.539, 1.088, 2.309], [-1.539, 6.531, 3.848], [-3.079, 3.265, 3.848], [-4.618, 6.531, 3.848], [-3.079, 7.619, 3.848], [-1.539, 2.177, 3.848], [0.0, 3.265, 3.848], [-3.079, 4.352, 5.392], [-1.538, 5.439, 5.392], [-6.156, 4.356, 5.378], [-4.617, 5.442, 5.386], [-0.001, 4.348, 5.397], [-1.541, 1.086, 5.391], [1.543, 2.18, 6.916], [-1.538, 6.524, 6.926], [-1.544, 2.173, 6.926], [-3.074, 7.618, 6.913], [-3.078, 3.26, 6.946], [-0.003, 3.261, 6.95], [-0.0, 0.02, 8.422], [-4.602, 5.428, 8.449], [1.522, 5.424, 8.465], [-1.539, 5.434, 8.48], [-3.08, 4.341, 8.489], [-0.003, 4.327, 8.527], [-3.086, 7.666, 9.943], [-4.573, 6.532, 9.958], [-1.533, 2.168, 9.971], [-1.586, 6.569, 9.978], [0.015, 3.196, 10.016], [-3.036, 3.285, 10.086], [2.983, 4.322, 11.538], [-4.533, 5.59, 11.584], [-2.687, 4.574, 11.612], [-1.439, 1.269, 11.626], [0.067, 2.811, 12.175], [-0.363, 6.263, 12.206], [-3.162, 6.714, 13.374], [-4.606, 4.47, 13.482], [1.496, 5.054, 13.862], [-1.604, 4.033, 13.996], [0.634, 2.376, 15.097], [-0.761, 6.632, 15.114], [-3.13, 5.068, 15.972], [-3.157, 8.314, 15.95], [-1.606, 2.343, 16.923], [-0.066, 4.521, 16.913], [-4.677, 6.148, 17.873], [-1.624, 7.244, 17.876], [2.232, 4.529, 18.751], [-2.366, 4.506, 18.776], [-0.064, 2.88, 19.702], [-0.046, 6.134, 19.676], [-4.707, 4.535, 20.606], [-3.161, 6.707, 20.541]]}, "structure_relaxed_in_r2scan": {"lattice_angstrom": [[3.079, 4.354, 0.0], [-6.157, 4.354, 0.0], [-0.056, -2.108, 34.46]], "species": ["Ta", "Ta", "Sn", "Sn", "Ta", "Ta", "Ta", "Ta", "Ta", "C", "Si", "Si", "Si", "C", "C", "C", "Si", "C", "Si", "Si", "C", "Si", "C", "Si", "C", "Si", "C", "Si", "C", "Si", "C", "Si", "C", "Si", "C", "Si", "C", "Si", "C", "Si", "C", "Si", "C", "Si", "C", "Si", "C", "Si", "C", "Si", "C", "Si", "C", "Si", "C", "Si", "C", "Si", "C", "Si", "C", "Si", "C", "Si", "C", "Si", "C", "Si", "C", "Si", "Si", "Si", "C", "C", "C", "Si", "C", "C", "C", "Si", "Si", "C", "Si", "Si", "Si", "C", "C", "Si", "C", "Si", "C", "Ta", "Ta", "Ta", "Ta", "Ta", "Ta", "Sn", "Sn", "Ta", "Ta", "Ta", "Ta", "Ta", "Ta", "Sn", "Sn", "Ta", "Ta", "Ta", "Ta"], "cartesian_positions_angstrom": [[-1.606, 6.017, -12.86], [-1.509, 2.762, -12.884], [-3.956, 4.443, -12.082], [0.867, 4.361, -11.97], [-0.033, 1.845, -10.688], [-3.129, 7.085, -10.78], [-3.09, 2.231, -10.45], [-1.568, 4.382, -10.262], [-4.515, 4.474, -9.285], [-0.14, 3.396, -8.562], [1.459, 2.486, -8.536], [-1.472, 2.1, -8.441], [-1.701, 6.294, -8.485], [-3.023, 3.219, -8.423], [-3.045, 7.648, -8.436], [-4.614, 5.462, -7.026], [-0.026, 4.36, -6.965], [1.528, 5.414, -6.897], [-3.049, 4.327, -6.901], [-0.02, 0.015, -6.919], [-1.552, 5.422, -6.848], [-1.544, 6.535, -5.363], [-3.09, 3.259, -5.374], [-4.614, 6.531, -5.418], [-3.072, 7.624, -5.393], [-1.54, 2.172, -5.382], [0.001, 3.257, -5.413], [-3.079, 4.354, -3.848], [-1.539, 5.442, -3.848], [-6.157, 4.354, -3.848], [-4.618, 5.442, -3.848], [0.0, 4.354, -3.848], [-1.539, 1.088, -3.848], [-1.539, 6.531, -2.309], [-3.079, 3.265, -2.309], [-4.618, 6.531, -2.309], [-3.079, 7.619, -2.309], [-1.539, 2.177, -2.309], [0.0, 3.265, -2.309], [-3.079, 4.354, -0.77], [-1.539, 5.442, -0.77], [-6.157, 4.354, -0.77], [-4.618, 5.442, -0.77], [0.0, 4.354, -0.77], [-1.539, 1.088, -0.77], [-1.539, 6.531, 0.77], [-3.079, 3.265, 0.77], [-4.618, 6.531, 0.77], [-3.079, 7.619, 0.77], [-1.539, 2.177, 0.77], [0.0, 3.265, 0.77], [-3.079, 4.354, 2.309], [-1.539, 5.442, 2.309], [-6.157, 4.354, 2.309], [-4.618, 5.442, 2.309], [0.0, 4.354, 2.309], [-1.539, 1.088, 2.309], [-1.539, 6.531, 3.848], [-3.079, 3.265, 3.848], [-4.618, 6.531, 3.848], [-3.079, 7.619, 3.848], [-1.539, 2.177, 3.848], [0.0, 3.265, 3.848], [-3.079, 4.355, 5.396], [-1.536, 5.439, 5.389], [-6.156, 4.356, 5.379], [-4.618, 5.443, 5.381], [0.001, 4.348, 5.401], [-1.54, 1.088, 5.387], [1.544, 2.185, 6.915], [-1.539, 6.529, 6.928], [-1.543, 2.176, 6.928], [-3.075, 7.625, 6.908], [-3.076, 3.264, 6.946], [-0.004, 3.266, 6.951], [-0.0, 0.033, 8.42], [-4.596, 5.431, 8.438], [1.518, 5.432, 8.458], [-1.537, 5.446, 8.484], [-3.074, 4.35, 8.493], [-0.003, 4.33, 8.541], [-3.094, 7.68, 9.923], [-4.579, 6.538, 9.944], [-1.521, 2.165, 9.975], [-1.592, 6.59, 9.987], [0.016, 3.183, 10.007], [-3.037, 3.297, 10.1], [2.917, 4.217, 11.572], [-4.433, 5.623, 11.585], [-2.73, 4.572, 11.627], [-1.455, 1.198, 11.59], [0.081, 2.668, 12.205], [-0.329, 6.226, 12.188], [-3.201, 6.7, 13.418], [-4.661, 4.466, 13.488], [1.436, 5.037, 13.91], [-1.597, 4.024, 13.951], [0.6, 2.348, 15.111], [-0.783, 6.622, 15.128], [-3.153, 5.026, 16.002], [-3.188, 8.285, 15.944], [-1.629, 2.33, 16.961], [-0.082, 4.499, 16.941], [-4.672, 6.14, 17.889], [-1.62, 7.244, 17.88], [2.238, 4.517, 18.756], [-2.374, 4.497, 18.788], [-0.074, 2.892, 19.702], [-0.055, 6.108, 19.678], [-4.695, 4.494, 20.597], [-3.165, 6.686, 20.554]]}}], "notes_on_the_results": {"notes": ["the chemical potentials given are in the middle of the range that the two crystals allow; the search could add or remove atoms at those, as if from a reservoir, and the interface energy includes what that gained; had the two crystals been their only source, with pure elements left over, the same cells would give about 1.7 J/m², or less if those elements reacted in turn", "at electron barriers under 0.02 eV the Fermi level is inside r²SCAN's own conduction band, whose electrons may hold the barrier up"]}, "run_times": ["structure search with the learned potential PET-MAD (111 atoms): 414 s on 16 vCPUs (Intel Xeon).", "r²SCAN relaxation in our DFT code (111 atoms): 139 s on 16 vCPUs (AMD EPYC).", "r²SCAN single point in our DFT code (111 atoms): 268 s on 16 vCPUs (AMD EPYC)."]}